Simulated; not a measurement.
{"formula": "IrP3", "space_group": "Im-3", "property": "vacancy", "of": {"defect": "P vacancy", "charge": 0}, "method": {"name": "r²SCAN supercell, relaxed in a fixed cell", "program": "dft", "known_error": "In 25 pure metals the vacancy's energy was 0.3 eV from the measured one on average and up to 1.1 eV off, and five vacancies other than O's in compounds with a gap were 0.2 to 1.1 eV too low; no alloy or metallic compound was checked, and of magnetic compounds only two oxides, whose O vacancies were 0.3 and 0.9 eV too high."}, "notes": ["Only the neutral defect was calculated, though in a crystal with a gap a charged one may cost less.", "The values leave out spin–orbit coupling."], "caution": "The crystal's structure or ground state is in some doubt; see the notes after the results.", "values": {"formation_energy_with_its_atom_put_in_its_element_eV": null, "element_as": null, "change_of_net_moment_muB": null}, "structure": {"cell": {"a": 8.043}, "sites": [["Ir", "8c", 0.25, 0.25, 0.25], ["P", "24g", 0, 0.1392, 0.3542]], "relaxed_in": "r²SCAN", "starting_structure": "a calculated one from the Materials Project"}, "ground_state": {"method": "r²SCAN", "program": "dft", "energy_above_hull_meV_per_atom": 0, "magnetic_order": "none"}, "notes_on_the_results": {"notes": ["Its energy isn't settled. The electrons or holes that it frees crowd the bands of so small a supercell, which can make its energy far too high. In a supercell of 64 atoms that repeats every 11.4 Å, the calculation gave 2.98 eV for the vacancy, against black P (space group Cmce; measured enthalpies usually start from red P or else from white P, which lies higher). That is after 1.25 eV was taken off, by an estimate, for electrons or holes that crowd the bands. A lone vacancy's energy in this crystal may be very different, so nothing here counts as a value. A learned potential (PET-OMat) gave DFT its first guess.", "The remaining notes are on the crystal's structure and ground state.", "In r²SCAN, a gap as narrow as this crystal's is often half the real one, or less."]}, "run_times": {"this_property": ["The learned potential PET-OMat, relaxations of a supercell with a vacancy (63 atoms, 1 defect position): 47 s on 16 vCPUs (AMD EPYC).", "r²SCAN relaxation in a fixed cell, 5 runs (2×2×2 k-mesh): from 18 s (64 atoms, 4 steps) to 35 s (63 atoms, spin-polarised, 5 steps) on 16 vCPUs (AMD EPYC), summing to 2.1 min.", "r²SCAN single point, 6 runs (63 atoms): from 13 s (2×2×2 k-mesh) to 60 s (4×4×4 k-mesh) on 16 vCPUs (AMD EPYC), summing to 2.9 min.", "r²SCAN single point, 2 runs (16 atoms): 6 s (32 k-points) and 12 s (256 k-points) on 4 vCPUs (AMD EPYC).", "Together these used 94 vCPU-minutes.", "Its runs, timed or not, include those on the perfect crystal, but not any shared ones behind its element's energy."]}}